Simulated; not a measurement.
{"formula": "ZrS3", "space_group": "Pmmn", "property": "the electronic and static permittivities, Born charges and optical vibrations at Γ", "method": {"name": "the dielectric response, starting from the crystal as relaxed in revPBE", "program": "our DFT code", "run_in": "revPBE", "as_run": ["Our DFT code calculated the response to a field and the vibrations at Γ by perturbation theory in revPBE, for the relaxed crystal. The k-mesh may be coarse for the vibrations. It wasn't refined further, since a small error in their forces would change the static permittivity by under 4%."], "by_quantity": ["birefringence: revPBE, of the electrons alone, at long wavelengths; in size", "refractive index: revPBE, of the electrons alone, at long wavelengths"], "in_general": "Perturbation theory gives the electronic permittivity and, except in most magnets, the Born charges. Where it can't take the ground state's functional, another stands in. Harmonic vibrations give the ions' part. Against measurements, r²SCAN's electronic permittivity was typically 5% off (HSE06's 2%), at worst 31% high or 66% low, and the top frequency 3%. Across 120 crystals, r²SCAN's static permittivity was typically 4% off below 20, and 21% above. Our DFT code gives the electrons' response and force constants. A repeat uses VASP. Our own scripts take slopes where runs give only forces or Berry phases, impose symmetry and sum rules, find the modes, and apply Gonze and Lee's formulas.", "caveats": ["In our tests r²SCAN's ε∞ was 7% above measurement in GaAs, but 29% in Cu₂O, whose band edge has d states."]}, "notes": ["Our DFT code calculated the response to a field and the vibrations at Γ by perturbation theory in revPBE, for the relaxed crystal. The k-mesh may be coarse for the vibrations. It wasn't refined further, since a small error in their forces would change the static permittivity by under 4%."], "caution": "Some of these results are doubtful; see the notes after them.", "values": {"electronic_permittivity": 5.27, "static_permittivity": 8.2, "refractive_index": 2.296, "birefringence": 0.99, "lowest_optical_vibration_at_Γ_in_cm⁻¹": 65, "highest_vibration_at_Γ_without_the_longitudinal_shift_in_cm⁻¹": 524, "highest_vibration_at_Γ_with_the_longitudinal_shift_in_cm⁻¹": 525}, "structure": {"origin_choice": 2, "cell": {"a": 3.671, "b": 5.268, "c": 11.462}, "sites": [["Zr", "2a", 0.25, 0.25, 0.1208], ["S", "2b", 0.25, 0.75, 0.0424], ["S", "4e", 0.25, 0.5523, 0.7412]], "relaxed_in": "revPBE", "starting_structure": "a calculated one from the Materials Project"}, "notes_on_the_results": {"notes": ["Electronic permittivity ε∞, with the ions held: 7.10 along a, 5.90 along b and 2.80 along c, with a mean of 5.27. Well below the gap and above the vibrations, the mean gives a refractive index of 2.296, and the birefringence is 0.990. Light that passes straight through the layers has indices of 2.430 and 2.665, which differ by 0.235. In revPBE, whose gaps are usually too narrow, the least direct gap is only 1.23 eV, so the index and the figures that follow from it may be too large. In our tests r²SCAN's ε∞ was 7% above measurement in GaAs, but 29% in Cu₂O, whose band edge has d states.", "Born charges in e, as means over directions: Zr +3.21 (principal values +1.06, +2.75 and +5.81), S1 −1.76 (principal values −2.53, −2.20 and −0.55), S2 −0.72 (principal values −1.64, −0.50 and −0.03).", "Static permittivity, with the ions free and the cell held: 13.8 along a, 7.77 along b and 2.92 along c, with a mean of 8.15. For a field straight across the layers it is 2.92. Of the 2.88 that the ions add to the mean, 2.22 comes from the vibration at 222 cm⁻¹ (kinetic energy 50% S and 50% Zr), 0.34 from that at 208 cm⁻¹ (98% S) and 0.28 from that at 274 cm⁻¹ (60% S and 40% Zr). The polar vibrations' mean frequency, weighted by what each adds and taken over inverse squares, is 224 cm⁻¹.", "Optical vibrations at Γ, without the longitudinal shift, run from 65 to 524 cm⁻¹, and number 21. The lowest one's kinetic energy is 79% S and 21% Zr, and the highest one's 99% S. With the field that a long polar wave brings, the highest frequency in any direction is 525 cm⁻¹."], "on_the_method": {"caveats": ["In revPBE, whose gaps are usually too narrow, the least direct gap is only 1.23 eV, so the index and the figures that follow from it may be too large.", "Its layers, chains or molecules are all but unbound in this functional, so its volume probably depends on where the relaxation stopped."]}}, "run_times": {"this_calculation": ["Our DFT code, revPBE DFPT Γ-point phonons, permittivity and Born charges with their ground state (8 atoms, 96 k-points, further k-points of its own for the field's response): 23 s on 16 vCPUs (AMD EPYC)."]}}